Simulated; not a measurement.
{"formula": "SnB2O3F2", "space_group": "P31m", "property": "orbital make-up of the electronic states", "method": {"name": "r²SCAN, with Löwdin's projections of the states", "program": "our DFT code", "known_error": "In our tests on 61 crystals, our DFT code and VASP agreed within 0.05 eV on a centre and 1 point on a share nine times in ten, but another choice of orbitals often changes a share by 10 to 60% of itself, and typically moves a centre by 0.1 eV, or by 0.3 for an early metal's d and 0.7 for a metal's p."}, "notes": ["Our DFT code projects the states on free atoms' orbitals, made orthogonal by Löwdin's method, and our own script averages over energy, so counts and shares are approximate.", "A shell's centre is the mean energy of the middle 80% of its filled states, over all its element's atoms, and its marks are the means around their 10% and 90% points. Its count includes its share of the bonds, so a formally empty shell has one too.", "What a shell has below the lowest energy that is counted, as in the 2s bands of N, O and F, is left out, so its count can be short.", "Energies are from the valence-band top, and states are counted down to −12 eV, or −17 for Sn 5s. A shell may have gaps between its marks, so its centre is a mean and needn't be a level. Weight in a distant band can pull a mark far out, and the centre too.", "The shares of the highest filled and the lowest empty state are means over any states that are degenerate with them. Those within 0.3 eV can differ, since a flatter band nearby can outweigh that state.", "The rest of the states lies in shells that aren't named, such as most elements' outer s, or in no orbital, as between the atoms.", "These states are calculated without spin–orbit coupling, which would split Sn 5p.", "The remaining notes are on the crystal's structure and ground state.", "The gap in r²SCAN is typically 20 to 30% too narrow, by our tests."], "values": {"filled_shells": {"Sn 5s": {"electrons_per_atom": 1.8, "centre_eV": -3.03, "lower_mark_eV": -7.5, "upper_mark_eV": -0.2}, "Sn 5p": {"electrons_per_atom": 0.9, "centre_eV": -3.37, "lower_mark_eV": -7.0, "upper_mark_eV": -0.3}, "B 2p": {"electrons_per_atom": 1.0, "centre_eV": -6.64, "lower_mark_eV": -8.6, "upper_mark_eV": -3.7}, "O 2p": {"electrons_per_atom": 4.9, "centre_eV": -4.21, "lower_mark_eV": -8.4, "upper_mark_eV": -1.7}, "F 2p": {"electrons_per_atom": 5.5, "centre_eV": -4.59, "lower_mark_eV": -7.3, "upper_mark_eV": -2.5}}, "shares_within_0.3_eV_of_the_valence_band_top_percent": {"Sn 5s": 44, "O 2p": 28, "F 2p": 13, "Sn 5p": 11, "B 2p": 2, "the rest": 3}, "shares_within_0.3_eV_of_the_conduction_band_bottom_percent": {"Sn 5p": 76, "O 2p": 5, "B 2p": 3, "F 2p": 3, "Sn 5s": 1, "the rest": 12}, "shares_of_the_highest_filled_state_percent": {"Sn 5s": 44, "O 2p": 28, "F 2p": 15, "Sn 5p": 9, "B 2p": 2, "the rest": 2}, "shares_of_the_lowest_empty_state_percent": {"Sn 5p": 76, "O 2p": 5, "B 2p": 4, "F 2p": 3, "the rest": 13}}, "structure": {"cell": {"a": 4.509, "c": 4.78}, "sites": [["Sn", "1a", 0, 0, 0], ["B", "2b", "1/3", "2/3", 0.3987], ["O", "3c", 0.3941, 0, 0.2948], ["F", "2b", "1/3", "2/3", 0.6945]], "relaxed_in": "r²SCAN", "starting_structure": "a calculated one from the Open Quantum Materials Database"}, "ground_state": {"method": "r²SCAN", "program": "our DFT code", "energy_above_hull_meV_per_atom": 0, "magnetic_order": "none"}, "run_times": {"this_property": ["Our DFT code, r²SCAN single point with density of states (8 atoms, 294 k-points, 2,352-point k-mesh for the density of states): 4 s on 16 vCPUs (AMD EPYC)."]}}